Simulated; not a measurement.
{"formula": "Na2Y3AgSe6", "space_group": "C2/m", "property": "effective masses", "method": {"name": "r²SCAN+rVV10 without spin–orbit coupling or phonons, as the bare bands' conductivity masses, averaged over each edge's carriers at 300 K", "program": "The DFT code and BoltzTraP2 26.3.1", "known_error": "In our tests against HSE06 with spin–orbit coupling, r²SCAN's mean masses were 8% off for the electrons of 12 semiconductors and 13% off for the holes of nine, which were mostly too light."}, "notes": ["A carrier's mass is the harmonic mean over directions.", "The distance to the next band is the least at one k-point, among the states within 0.1 eV of the edge.", "Coordinates of k are in the reciprocal axes of the conventional cell.", "The remaining notes are on the crystal's structure and ground state.", "r²SCAN+rVV10 puts Cu's and Ag's filled d levels too high, so such a compound's gap is typically 0.6 to 1.1 eV too narrow, and can close."], "structure": {"cell": {"a": 7.117, "b": 12.335, "c": 7.138, "beta": 109.44}, "sites": [["Na", "4g", 0, 0.333, 0], ["Ag", "2a", 0, 0, 0], ["Y", "2d", 0, 0.5, 0.5], ["Y", "4h", 0, 0.1663, 0.5], ["Se", "4i", 0.2443, 0, 0.738], ["Se", "8j", 0.2468, 0.3342, 0.7378]], "relaxed_in": "r²SCAN+rVV10", "starting_structure": "a calculated one from the Alexandria database"}, "values": {"electron_mass_mₑ": 0.6, "electron_masses_by_direction_mₑ": {"at 2° from a": 0.54, "along b": 0.56, "at 2° from the normal to the ab plane": 0.76}, "electron_density_of_states_mass_mₑ": 1.5, "effective_density_of_conduction_states_at_300_K_per_cm3": 4.7e+19, "conduction_bottom_at": "zone-boundary point k = (0.5, 0.5, −0.5)", "distance_to_the_next_conduction_band_eV": 0.36, "hole_mass_mₑ": 0.73, "hole_masses_by_direction_mₑ": {"at 13° from [10−1]": 0.52, "at 13° from [101]": 0.9, "along b": 0.93}, "hole_density_of_states_mass_mₑ": 1.7, "effective_density_of_valence_states_at_300_K_per_cm3": 5.5e+19, "valence_top_at": "zone-boundary point k = (0, 0, 0.5)", "distance_to_the_next_valence_band_eV": 0.0}, "ground_state": {"method": "r²SCAN+rVV10", "program": "dft", "energy_above_hull_meV_per_atom": 17, "magnetic_order": "none"}, "run_times": {"this_property": ["r²SCAN+rVV10 single point with band energies, 6 runs (12 atoms, 36 k-points): from 15 s (bands at 281 k-points) to 29 s (bands at 320 k-points) on 16 vCPUs (Intel Xeon), summing to 2.1 min.", "BoltzTraP2, band interpolation and Boltzmann transport (12 atoms, 6 bands, 709 irreducible k-points): 34 s on 4 vCPUs (AMD EPYC).", "Together these used 36 vCPU-minutes."]}}